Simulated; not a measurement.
{"formula": "LiTlCdTe2", "space_group": "C2/m", "property": "band gap", "method": {"name": "HSE06, without phonons or spin–orbit coupling, but for the values that name the coupling", "program": "dft", "known_error": "In our tests on 56 compounds of Tl, Pb or Bi, HSE06 without spin–orbit coupling missed the measured gap by 0.5 eV on average, and was usually too wide."}, "notes": ["HSE06's band edges were sought on its k-mesh, at points where the ground state's bands lie at or near their edges, and where its own levels pointed to a narrower gap. So a place that symmetry doesn't fix is usually taken from those bands, and is only rough.", "The change that spin–orbit coupling makes to the gap is from HSE06 made self-consistent with it.", "In our tests on 16 gaps under 4 eV, HSE06 with the coupling was 0.2 eV narrower than measured on average, and it can be 1 eV narrower in an ionic crystal.", "Coordinates of k are in the reciprocal axes of the conventional cell."], "values": {"band_gap_eV": 2.0, "gap_type": "indirect", "valence_top_at": "Γ", "conduction_bottom_at": "near k = (0.83, 0, −0.07)", "least_direct_gap_eV": 2.07, "least_direct_gap_at": "near k = (0.77, 0, 0.09)", "band_gap_with_spin_orbit_eV": 1.74, "least_direct_gap_with_spin_orbit_eV": 1.86}, "structure": {"cell": {"a": 14.473, "b": 4.689, "c": 11.364, "beta": 127.36}, "sites": [["Li", "4i", 0.1362, 0, 0.4262], ["Tl", "4i", 0.3246, 0, 0.8663], ["Cd", "4i", 0.4485, 0, 0.3009], ["Te", "4i", 0.0801, 0, 0.858], ["Te", "4i", 0.3206, 0, 0.4149]], "relaxed_in": "r²SCAN+rVV10", "starting_structure": "a calculated one from the Alexandria database"}, "ground_state": {"method": "r²SCAN+rVV10", "program": "dft", "energy_above_hull_meV_per_atom": 26, "band_gap_eV": 1.67, "band_gap_with_spin_orbit_eV": 1.44, "magnetic_order": "none"}, "run_times": {"this_property": ["HSE06 single point with band energies, 2 runs (10 atoms): 10 s (24 k-points, bands at 4 k-points) and 13 s (30 k-points, bands at 9 k-points) on 16 vCPUs (AMD EPYC).", "HSE06+SOC single point with band energies (10 atoms, 24 k-points, bands at 4 k-points): 49 s on 32 vCPUs (AMD EPYC).", "Together these used 32 vCPU-minutes."]}}